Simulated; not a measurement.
{"property": "core-level binding energies and their shifts (XPS)", "surface": "Si₀.₅Ge₀.₅(100), with OH on each dimer's Si and H on its Ge, on alternate sides of the row", "species": "N2O (nitrous oxide), after a reaction on the surface. It is split into N2 (with no bond to the surface) and O (bonded to the surface's Si). Within the adsorbate 1 N–O bond opened. Within the slab 1 Si–Si bond opened.", "structure_from": "r²SCAN+rVV10 in our DFT code relaxed it, after a search with a learned potential. That search was for the whole adsorbate and met this product on the way, so other products may lie lower, and the barrier to it wasn't calculated. In that functional it lies at -4.53 eV from the clean slab and the free adsorbate.", "series": ["Core levels of the products of the adsorption of oxidants on Si₀.₅Ge₀.₅(100), with OH on each dimer's Si and H on its Ge, on alternate sides of the row, changing the oxidant", "Core levels of the products of the adsorption of N2O on the hydroxylated (100) faces of Si and Ge, changing the share of Ge", "Core levels of the products of the adsorption of N2O on Si₀.₅Ge₀.₅(100), changing how the surface is ended"], "slab": "The slab was cut from the bulk crystal, with 7 atomic layers and an H-capped back. The lowest 2 layers and their H are held. The best arrangements from annealing with the learned potential PET-MAD-S were at most 0.01 eV lower in DFT. Here its cell has 28 Si, 28 Ge, 24 H, 5 O and 2 N in all, on 1.22 nm², which makes 0.82 of the added species per nm². The alloy is one random arrangement, with each layer half Ge and every dimer Si–Ge, whereas Ge gathers at a real face.", "definition": "A binding energy is the energy that takes one electron out of that atom's core shell, with the other electrons relaxed and the nuclei held, as in the main line of an X-ray photoelectron spectrum (XPS). It counts from the clean face's vacuum level, with the substrate's own lines held where they are on the clean face, as spectra are aligned in practice. A measured spectrum counts from the sample's Fermi level, and so lies several eV lower, so it's the distances between the lines here, the substrate's included, that compare with one. A shift is this line less the other, so that a positive one is a higher binding energy. Its initial-state part is the change in the depth of the shell's Kohn–Sham level without a hole, and its final-state part is the rest, which is negative where the hole is better screened. Satellites, multiplets and vibrations are left out.", "method": "Plane-wave PAW DFT in VASP 6.6.1, in r²SCAN, HSE06 and PBEsol, all on that one structure, with a cutoff of 450 eV, real-space projectors, Gaussian smearing of 0.05 eV, a shifted 2×2 mesh, and the Coulomb kernel cut off across the vacuum. The PAW files are Si_GW, Ge_d, H, O and N_GW. Each energy is the difference of two self-consistent total energies, with and without the hole (ΔSCF). The hole is spherical and has no spin, and the rest of the core is frozen. The runs have no spin. The electron leaves the slab. Our own classical correction turns the thin slab, with a hole in every cell, into a thick solid with one hole. It treats the hole as a charge in a layered dielectric (after Komsa and Pasquarello, Phys. Rev. Lett. 110, 095505, 2013), whose permittivity is the slab's own answer to a field in r²SCAN. With a hole the bands' fillings are held, with few or no empty bands, so VASP's warnings of too few bands and of their order are expected. The energy is minimised until a step gains under 3 meV, or for at most 16 steps (twice, if those still gain over 30), in PBEsol from the ground state's orbitals, and then in each other functional from the last one's. That aims at the state which grows out of the ground state, though where the hole pulls an empty level down, electrons can drift into it. Ge's 3d shell is in the valence, so a hole in its 3p shell stands in for one in 3d. HSE06 took one point of that mesh, plus r²SCAN's change from there to the whole mesh. Charges are Bader's, from critic2, and count the hole's own. They're only a rough guide to a shift, since a hole makes its atom's basin swell, and the border between two atoms of one element moves easily. So a species' gain of Bader electrons overstates what the hole draws from the slab, most of all where its atom is bonded to the surface. A bond here is a distance within about 0.4 Å of the sum of two covalent radii.", "scale": "The calculation gives only differences, so each functional is made to match one measured line of each element, which no shift depends on: O 1s at 539.9 eV in H2O gas (as given by Ozaki et al., 2016); N 1s at 405.52 eV in NH3 gas (as given by Jana and Herbert, 2023); Si 2p3/2 at 107.1 eV in SiH4 gas (our estimate from the 107.3 eV that Ozaki et al., 2016 give for Si 2p, which we take for the doublet's centre); Ge 3d5/2 at 36.85 eV in GeH4 gas (our estimate from the unresolved doublet's 36.9 eV in Perry and Jolly, 1973, on a later calibration).", "known_errors": "Our lab check was on bare and ended faces of Si, Ge, diamond and SiC, small organic molecules on Si and Ge, and bare III–V faces. r²SCAN missed 31 measured shifts between two lines of one element in one sample by 0.12 eV on average, or 25% of their mean size (HSE06 by 0.12 eV and PBEsol by 0.14 eV), and by 0.6 at most, and had the right sign in 24 of the 25 of 0.2 eV or more. It missed 6 distances between lines of unlike elements by 0.17 eV on average, or 0.06% (HSE06 by 0.16 eV and PBEsol by 0.24 eV), and by 0.3 at most. In a change of those from one species or surface to another it missed by 0.23 eV, or 25% of the changes' mean size. That met our own marks. On the molecules by which we chose the PAW files, r²SCAN's shifts differed on average from those of all-electron PySCF, whose whole core relaxes, by 0.03 eV for O (2%; 8 molecules; 0.05 eV in the final-state part alone), 0.04 eV for N (1%; 8 molecules; 0.02 eV in the final-state part alone), 0.18 eV for Si (7%; 6 molecules; 0.11 eV in the final-state part alone) and 0.04 eV for Ge (1%; 5 molecules; 0.10 eV in the final-state part alone). In tests on a few insulators and semiconductors, a line moved by 0.03 eV on average and 0.16 at most with the holes twice as far apart, at the same coverage (21 holes, in PBEsol); by 0.03 eV on average and 0.10 at most with a thicker slab (9 holes, in PBEsol); by 0.01 eV on average and 0.08 at most with a finer k-mesh (15 holes, in PBEsol); by 0.03 eV on average and 0.13 at most with a cutoff of 600 eV and exact projectors (9 holes, in r²SCAN). Between our thin slabs of one compound, the distance of the substrate's own lines from each other varies by up to about 0.4 eV (0.7 in SrTiO₃). No shift of a surface species from a free molecule was checked against measurements, and such a one also has the error of the face's vacuum level. The lines are for this coverage, and include the field of the species in the other cells. In three PBEsol tests outside metals, a quarter of the coverage moved a line by 0.14 to 0.37 eV, or 14 to 27% of the species' change to the vacuum level. A line also depends on its structure: bonds 0.02 Å shorter moved one molecule's Hf 4f by 0.22 eV.", "substrate": {"about": "Its own lines are of a hole on one atom near the clean slab's middle, which is only 6 Å under its outermost atoms, moved by their initial-state shifts to the mean of that element's atoms there.", "binding_energy_eV": {"Si 2p3/2": {"r²SCAN": 103.64, "HSE06": 103.74, "PBEsol": 103.76}, "Ge 3d5/2": {"r²SCAN": 33.32, "HSE06": 33.42, "PBEsol": 33.37}}, "standard_deviation_of_those_atoms'_levels_in_r²SCAN_eV": {"Si": 0.15, "Ge": 0.1}, "electronic_permittivity_in_the_slab's_middle_in_r²SCAN": 12.3, "change_of_the_vacuum_level_from_the_clean_face's_in_r²SCAN_eV": 0.17}, "lines": [{"line": "O 1s", "atom": "O1", "which_is": "O, bonded to 2 Si of the surface", "atoms_like_it_with_itself": 1, "bond_lengths_ang": {"surface Si": [1.63, 1.65]}, "height_over_the_clean_face's_outermost_heavy_atom_ang": -1.5, "binding_energy_eV": {"r²SCAN": 535.65, "HSE06": 535.57, "PBEsol": 535.67}, "shifts": [{"from": "free N2O's O bonded to N", "eV": {"r²SCAN": -6.16, "HSE06": -6.11, "PBEsol": -6.15}, "initial-state_part_in_r²SCAN_eV": -2.72, "final-state_part_in_r²SCAN_eV": -3.44}], "in_r²SCAN": {"bader_charge_without_and_with_the_hole_e": [-1.64, -0.97], "species'_gain_of_bader_electrons_with_the_hole": 0.32, "correction_for_the_hole's_images_already_included_eV": 2.3}}, {"line": "N 1s", "atom": "N2", "which_is": "N in N2 (which has no bond to the surface), bonded to N", "atoms_like_it_with_itself": 2, "bond_lengths_ang": {"N": [1.09]}, "hydrogen_bonds": ["accepted from O, 2.19 Å from the H"], "height_over_the_clean_face's_outermost_heavy_atom_ang": 1.1, "doubt": "Its energy was slow to settle, probably as electrons drifted into a level that the hole pulls down. So every functional's value may include some or all of that transfer, and a measured line may be split, or lie higher. The hole draws much of an electron from the slab, although its species has no bond to the surface. That state may be weak in a spectrum, whose main line would then lie higher.", "binding_energy_eV": {"r²SCAN": 405.68, "HSE06": 406.14, "PBEsol": 405.67}, "shifts": [{"from": "free N2O's N bonded to N", "eV": {"r²SCAN": -2.84, "HSE06": -2.59, "PBEsol": -2.8}, "initial-state_part_in_r²SCAN_eV": 0.18, "final-state_part_in_r²SCAN_eV": -3.02}], "in_r²SCAN": {"bader_charge_without_and_with_the_hole_e": [null, -0.69], "species'_gain_of_bader_electrons_with_the_hole": 0.71, "correction_for_the_hole's_images_already_included_eV": 2.44}}, {"line": "Si 2p3/2", "atom": "Si3", "which_is": "surface Si bonded to 3 Ge, and to O of the species", "atoms_like_it_with_itself": 1, "bond_lengths_ang": {"Ge": [2.37, 2.39, 2.4], "species O": [1.65]}, "height_over_the_clean_face's_outermost_heavy_atom_ang": -2.7, "binding_energy_eV": {"r²SCAN": 104.51, "HSE06": 104.58, "PBEsol": 104.55}, "shifts": [{"from": "the substrate's own line", "eV": {"r²SCAN": 0.88, "HSE06": 0.85, "PBEsol": 0.79}, "initial-state_part_in_r²SCAN_eV": 0.58, "final-state_part_in_r²SCAN_eV": 0.3}], "in_r²SCAN": {"bader_charge_without_and_with_the_hole_e": [1.18, 0.42], "correction_for_the_hole's_images_already_included_eV": 2.22}}, {"line": "Si 2p3/2", "atom": "Si4", "which_is": "surface Si bonded to O, Si and Ge, and to O of the species", "atoms_like_it_with_itself": 1, "bond_lengths_ang": {"O": [1.64], "Si": [2.35], "Ge": [2.45], "species O": [1.63]}, "height_over_the_clean_face's_outermost_heavy_atom_ang": -1.3, "binding_energy_eV": {"r²SCAN": 105.27, "HSE06": 105.34, "PBEsol": 105.23}, "shifts": [{"from": "the substrate's own line", "eV": {"r²SCAN": 1.64, "HSE06": 1.6, "PBEsol": 1.46}, "initial-state_part_in_r²SCAN_eV": 0.79, "final-state_part_in_r²SCAN_eV": 0.85}], "in_r²SCAN": {"bader_charge_without_and_with_the_hole_e": [1.81, 1.18], "correction_for_the_hole's_images_already_included_eV": 2.33}}], "agreement_of_the_functionals": {"shifts_whose_sign_they_agree_on": 4, "shifts_whose_sign_they_disagree_on": 0, "their_mean_span": "0.14 eV, or 5% of the shifts' mean size"}, "clean_face's_top_atoms'_binding_energies_in_r²SCAN_eV": ["O bonded to H and Si, 0.0 Å deep: 536.54", "Si bonded to O and 3 Ge, 1.5 Å deep: 104.56", "Si bonded to O, Si and 2 Ge, 1.6 Å deep: 104.53", "Si bonded to O, 2 Si and Ge, 1.6 Å deep: 104.51"], "structure": {"about": "In Å, with z along the outward normal. The atoms with lines are numbered, and the rest of the species and the slab's nearest atoms follow.", "cell_ang": [[11.067, 0.0, 0.0], [0.0, 11.067, 0.0], [0.0, 0.0, 23.0]], "atoms": ["O1 0.00 0.00 0.00", "N2 -2.05 0.77 2.60", "Si3 -0.78 -0.81 -1.21", "Si4 1.55 0.45 0.24", "N -1.21 0.45 3.23", "O 1.55 1.00 1.79", "H -4.10 0.92 1.84", "H 2.28 1.57 2.06", "Si 2.23 2.05 -1.33", "Ge -1.67 -2.66 -0.05", "Ge -2.06 0.71 -2.54", "Ge 0.68 -1.96 -2.72", "Ge 3.07 -1.47 0.03", "O -4.96 0.66 1.49", "H -2.19 3.71 1.45", "H -2.11 -2.26 1.37", "H 3.59 -1.92 1.41", "Ge 4.03 2.92 -0.03"]}, "run_times": ["the ground state of a slab in VASP, in PBEsol and then r²SCAN, with its answer to a field (87 atoms): 789 s on 16 vCPUs (AMD EPYC).", "the ground state of a slab in VASP, in PBEsol and then r²SCAN and then HSE06 (87 atoms): 1,103 s on 16 vCPUs (Intel Xeon).", "a core hole of a slab in VASP, in PBEsol and then r²SCAN, 4 runs (87 atoms): 417 to 598 s each on 16 vCPUs (AMD EPYC, Intel Xeon).", "a core hole of a slab in VASP, in PBEsol and then r²SCAN and then HSE06, 4 runs (87 atoms): 716 to 1,357 s each on 16 vCPUs (AMD EPYC, Intel Xeon)."]}